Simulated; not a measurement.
{"material": "amorphous Ge₄₈Sb₉Se₃₁S₁₂", "family": "selector and phase-change alloys", "design": {"base": "Ge", "second": "Se", "second_percent": 31, "third": "S", "third_percent": 12, "fourth": "Sb", "fourth_percent": 9}, "nominal_atomic_percent": {"Ge": 48.0, "S": 12.0, "Sb": 9.0, "Se": 31.0}, "method": "One cell of this glass, which learned potentials quenched from the melt and DFT then relaxed. One cell's values scatter about the glass's. The melts were cooled under a load, which was chosen to bring six trial glasses near their measured densities. So fast a quench leaves more disorder than a real glass has, and the composition may really crystallise or unmix. VASP then calculated the cells in r²SCAN+rVV10 at one k-point, without spin. A cell counts as relaxed if no force is over 0.15 eV/Å. A learned potential proposes how the ions follow a strain or a field, and directions in which it slides are pinned. That can leave one cell's modulus a fifth too high. The moduli are Voigt's averages, an upper bound. Neighbours are counted within 0.4 Å of the sum of their covalent radii but not across four-membered rings, and their means are over the atoms. The mean bond length averages each kind of bond's median. The formation energy is from the elements' crystals and molecules, whose runs had their own cutoff and k-meshes, with no correction. The electrons' responses are plain r²SCAN's. The spectrum is of independent electrons on a finer mesh, with the empty bands raised by HSE06's shift. Tauc's line is fitted where α is 100,000 to 400,000 per cm. The index is at 1550 nm, from that spectrum alone. The index leaves out the defects' absorption, below the Tauc gap or under 0.25 eV in r²SCAN. A nearly gapless cell's index can be a fifth from the others'.", "check_against_measurements": {"summary": "Against measurements on chalcogenide films and glasses, this method's mean error, and its root-mean-square error in a change, were: density 3% low and 4% (32 cases, and 1 with no value); Young's modulus 14% low and 20% (32 cases); index 7% high and 11% (18 cases); dielectric constant κ 4% high and 24% (8 cases, and 2 with no value); Tauc gap 22% low and 29% (27 cases). Over amorphous materials of all sorts, they were 1% high and 2% for 50 bond lengths, and 1% high and 13% for 53 coordination numbers. Between like materials the Tauc gap did no better than predicting no change. There were too few cases to judge dielectric constant κ. No formation energy or thermal conductivity was compared.", "properties": {"density": {"bar": "met", "least_change_taken_as_resolved": "10%"}, "Young's modulus": {"bar": "missed, with an error in a change of 20%, against a bar of 13% and 44% for predicting no change", "least_change_taken_as_resolved": "22%"}, "refractive index": {"bar": "missed, with an error in a change of 11%, against a bar of 3.5% and 22% for predicting no change", "least_change_taken_as_resolved": "13%"}, "mean bond length": {"bar": "missed, with an error in a change of 2.7% among films, against a bar of 2% and 22% for predicting no change", "least_change_taken_as_resolved": "4%"}, "mean coordination number": {"bar": "missed, with an error in a change of 13% (15% among films), against a bar of 10% and 69% for predicting no change", "least_change_taken_as_resolved": "17%"}}, "failed": {"Tauc gap, between like materials": "an error in a change of 29%, against a bar of 9% and 24% for predicting no change"}}, "atoms_in_the_cell": {"Ge": 47, "S": 12, "Sb": 8, "Se": 30}, "density_g_per_cm3": 4.674, "youngs_modulus_gpa": 36.743, "mean_coordination": 3.031, "mean_bond_length_angstrom": 2.465, "formation_energy_ev_per_atom": -0.093, "refractive_index": 3.778, "tauc_gap_ev": 0.755, "bulk_modulus_gpa": 25.396, "shear_modulus_gpa": 14.594, "hse06_gap_between_levels_at_gamma_ev": 1.038, "failures": ["It gave no response to a field. Its ε∞ was very uneven or far too large, as a level in the gap can make it, and is left out."], "structure_from_the_learned_potential": {"cubic_cell_side_angstrom": 13.656, "positions_angstrom": {"Ge": [[10.829, 2.462, 2.83], [5.019, 9.319, 5.264], [4.143, 13.381, 10.486], [0.608, 3.428, 4.536], [10.053, 11.505, 12.559], [1.551, 6.93, 3.655], [1.08, 3.809, 0.608], [0.948, 9.917, 5.014], [2.912, 9.676, 6.646], [11.278, 7.993, 11.472], [2.671, 7.582, 0.451], [1.027, 11.67, 10.669], [2.476, 12.857, 12.261], [11.401, 9.364, 9.431], [4.199, 12.719, 3.712], [6.141, 7.183, 5.919], [5.456, 3.909, 7.813], [9.846, 6.216, 10.757], [11.343, 8.411, 3.29], [5.082, 5.424, 4.459], [11.107, 13.62, 2.306], [7.646, 6.969, 9.958], [1.114, 8.393, 12.212], [2.569, 5.136, 5.207], [2.758, 2.654, 10.526], [4.446, 4.516, 0.815], [9.322, 5.077, 7.188], [7.284, 3.936, 11.854], [6.649, 0.397, 5.257], [7.037, 5.854, 7.85], [12.808, 11.749, 4.597], [10.756, 11.606, 10.172], [10.822, 13.604, 13.522], [2.518, 10.458, 9.113], [8.116, 10.149, 8.348], [9.407, 2.663, 6.981], [5.602, 12.75, 7.16], [4.406, 5.752, 10.371], [3.021, 3.23, 7.08], [9.046, 5.664, 4.82], [7.498, 13.448, 2.918], [10.687, 9.295, 13.487], [11.197, 2.15, 5.309], [7.085, 13.596, 12.652], [0.712, 7.182, 8.679], [7.067, 2.495, 6.375], [12.748, 0.741, 12.119]], "S": [[5.316, 0.275, 0.332], [4.527, 11.251, 9.833], [7.963, 7.599, 4.602], [2.977, 3.23, 1.86], [1.074, 0.669, 13.25], [9.561, 11.98, 2.919], [5.097, 3.476, 10.103], [13.075, 12.582, 2.539], [13.528, 10.286, 12.018], [2.634, 12.441, 2.168], [12.454, 4.007, 5.769], [6.247, 3.369, 0.236]], "Sb": [[8.536, 6.108, 1.203], [11.436, 5.658, 8.682], [10.374, 10.527, 4.803], [12.802, 0.182, 6.341], [10.874, 5.733, 2.865], [12.293, 2.918, 9.1], [12.81, 13.254, 9.724], [4.171, 11.731, 0.387]], "Se": [[7.219, 3.949, 4.325], [8.936, 1.386, 13.12], [13.32, 2.555, 2.456], [2.562, 8.293, 10.224], [12.546, 3.08, 11.67], [1.748, 4.237, 8.92], [6.415, 0.487, 10.448], [9.682, 4.891, 12.787], [13.2, 6.639, 11.712], [7.087, 9.248, 10.263], [4.877, 1.301, 3.865], [9.05, 12.299, 8.664], [7.708, 11.357, 12.95], [2.361, 9.157, 3.14], [0.745, 6.303, 1.468], [13.215, 7.844, 4.905], [2.625, 7.096, 6.934], [3.097, 5.414, 12.615], [8.642, 8.655, 0.847], [6.076, 11.42, 3.056], [6.844, 10.678, 6.373], [9.842, 1.9, 9.173], [12.482, 9.298, 1.369], [6.377, 6.345, 11.894], [9.809, 8.587, 7.76], [13.349, 9.487, 8.106], [5.016, 6.388, 2.23], [2.956, 0.885, 8.742], [3.426, 12.312, 5.95], [1.328, 1.368, 5.585]]}}, "structure_relaxed_by_dft": {"cubic_cell_side_angstrom": 13.639, "positions_angstrom": {"Ge": [[10.792, 2.51, 2.742], [4.776, 9.455, 5.236], [4.207, 13.38, 10.52], [0.694, 3.207, 4.431], [10.037, 11.529, 12.471], [1.493, 6.874, 3.851], [1.038, 3.83, 0.55], [0.782, 9.836, 5.315], [2.826, 9.429, 6.849], [11.198, 8.006, 11.393], [2.656, 7.58, 0.586], [1.077, 11.691, 10.619], [2.526, 12.81, 12.275], [11.391, 9.392, 9.36], [4.204, 12.738, 3.684], [6.001, 7.215, 5.746], [5.455, 3.965, 7.852], [9.856, 6.171, 10.621], [11.228, 8.342, 3.244], [5.05, 5.307, 4.352], [11.128, 13.577, 2.3], [7.661, 6.979, 9.855], [0.978, 8.498, 12.455], [2.575, 4.866, 5.124], [2.741, 2.643, 10.588], [4.407, 4.476, 0.714], [9.338, 5.145, 7.117], [7.235, 3.9, 11.695], [6.656, 0.37, 5.261], [7.002, 5.938, 7.717], [12.632, 11.66, 4.759], [10.749, 11.654, 10.075], [10.876, 13.59, 13.49], [2.643, 10.404, 9.222], [8.186, 10.161, 8.252], [9.386, 2.715, 6.961], [5.593, 12.704, 7.17], [4.317, 5.82, 10.292], [3.052, 3.244, 7.116], [8.998, 5.652, 4.736], [7.553, 13.583, 2.89], [10.626, 9.303, 13.418], [11.139, 2.195, 5.233], [7.124, 0.048, 12.676], [0.747, 7.21, 8.928], [7.022, 2.456, 6.455], [12.808, 0.753, 12.101]], "S": [[5.29, 0.34, 0.304], [4.639, 11.224, 9.947], [7.849, 7.554, 4.44], [2.984, 3.075, 1.647], [1.127, 0.664, 13.254], [9.537, 11.966, 2.79], [5.059, 3.501, 10.138], [13.063, 12.515, 2.726], [13.462, 10.406, 12.015], [2.677, 12.372, 2.11], [12.583, 3.935, 5.691], [6.267, 3.403, 0.16]], "Sb": [[8.477, 6.067, 1.061], [11.52, 5.653, 8.591], [10.163, 10.493, 4.715], [12.657, 0.228, 6.364], [10.792, 5.626, 2.741], [12.349, 2.879, 9.036], [12.846, 13.289, 9.661], [4.321, 11.699, 0.418]], "Se": [[7.199, 3.874, 4.335], [9.018, 1.458, 13.112], [13.293, 2.475, 2.342], [2.567, 8.362, 10.532], [12.605, 3.089, 11.626], [1.744, 4.23, 8.953], [6.462, 0.57, 10.449], [9.722, 4.87, 12.654], [13.1, 6.701, 11.916], [7.469, 9.301, 10.329], [4.863, 1.343, 3.883], [9.089, 12.341, 8.496], [7.701, 11.435, 12.942], [2.279, 9.117, 3.386], [0.758, 6.249, 1.623], [13.039, 7.743, 4.98], [2.567, 7.077, 7.206], [3.039, 5.475, 12.585], [8.62, 8.648, 0.887], [6.137, 11.495, 3.013], [6.786, 10.576, 6.364], [9.855, 1.99, 9.184], [12.421, 9.26, 1.339], [6.358, 6.345, 11.778], [9.899, 8.653, 7.563], [13.423, 9.519, 8.171], [5.031, 6.331, 2.149], [2.941, 0.85, 8.804], [3.484, 12.199, 5.889], [1.282, 1.105, 5.457]]}}, "run_times": ["melt and quench on a learned NEP in LAMMPS, and an anneal on PET-MAD-S 1.6, 6 runs (97 to 103 atoms): 717 to 793 s each on 4 vCPUs (Intel Xeon).", "r²SCAN+rVV10 relaxation in VASP, 6 runs (97 to 103 atoms): 417 to 1,137 s each on 16 vCPUs (AMD EPYC, Intel Xeon).", "r²SCAN response to a field in VASP, 4 runs (97 to 103 atoms): 1,832 to 4,209 s each on 16 vCPUs (AMD EPYC).", "r²SCAN+rVV10 force constants in VASP, 4 runs (97 to 103 atoms): 702 to 1,329 s each on 16 vCPUs (AMD EPYC).", "r²SCAN+rVV10 elastic constants in VASP, 6 runs (97 to 103 atoms): 828 to 1,636 s each on 16 vCPUs (AMD EPYC, Intel Xeon).", "HSE06 levels in VASP, 4 runs (97 to 103 atoms): 142 to 299 s each on 16 vCPUs (AMD EPYC).", "r²SCAN optical spectrum in VASP, 4 runs (97 to 103 atoms): 614 to 809 s each on 16 vCPUs (AMD EPYC)."]}